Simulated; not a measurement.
{"fragment": "Mo(N(CH3)2)", "formula": "MoC2H6N", "face": "Mo(321)", "about": "Part of a network of reactions for the thermal atomic layer deposition of Mo on itself. The slab was cut from the crystal at rev-vdW-DF2's lattice (a = 3.149 Å), and is 8.2 Å thick, with its lowest 45% of atoms held. It has narrow (110) terraces, between close-packed steps. In rev-vdW-DF2's tests of this slab with Cl, CO and an adatom, a finer k-mesh than the energies' moved an energy of adsorption by up to 0.02 eV (0.9%), a wider cell (where the site was the same) by 0.010 eV (0.5%), and more held layers by 0.007 eV (0.4%), where the percentages are of those energies' mean size.", "method": "Plane-wave PAW DFT. rev-vdW-DF2 made the structures and vibrations, from starts that learned potentials proposed, and r²SCAN+rVV10, optB88-vdW and RPBE are single points on those structures. optB88-vdW is close kin to rev-vdW-DF2, so their agreement shows little, and RPBE has no dispersion, so it binds large fragments too weakly. A star marks what is adsorbed. Each fragment is alone in its cell on a clean face, where a film that grows is crowded and rough. Energies are electronic, with no zero-point energy unless they say so. The slab is Mo66, with its lowest 30 atoms held, in a cell of 1.11 nm² by 25 Å, with a dipole correction. Its k-mesh is 2×2 shifted for structures and 3×3 for energies, which are extrapolated from a Gaussian smearing of 0.2 eV. Each energy had a search for lower electronic states. rev-vdW-DF2's also tested for a magnet, and the other methods have spin only where it found one. Free molecules and solids were relaxed in rev-vdW-DF2 too, in cells and meshes of their own, and each method has one cutoff for them and the slab. Atoms count as bonded within 1.22 times the sum of their covalent radii plus 0.1 Å, and hollows of different stacking aren't told apart. Wavenumbers are with the slab held still, so by the reduced mass the stretch of a bond to one of its atoms is too low, by up to about half where that atom is much the lighter.", "search": "The learned potential PET-MAD relaxed 112 starts, which were made by docking it at random sites. It then tried 64 changes to the lowest. Another learned potential relaxed 144 more starts. DFT relaxed 5 of the proposed structures.", "known_errors": ["Against 9 binding energies of H, O and small molecules on Ru, Rh and Ir, derived from measurements, the mean absolute error was 0.33 eV (29% of the mean size) in rev-vdW-DF2, 0.49 (43%) in r²SCAN+rVV10, 0.33 (29%) in optB88-vdW and 0.29 (25%) in RPBE. In rev-vdW-DF2, all of them were too strong. RPBE's error is mostly that of NH₃ and two alkanes, which it binds too weakly or not at all. In rev-vdW-DF2, 7 differences between them of over 0.2 eV (0.61 on average) were 25% off, and 100% had the right sign. So rev-vdW-DF2 missed our pass mark (0.2 eV and 25%, with differences under 50% off and 85% right in sign). Trends between faces are barely tested. No measured case had a halogen, a precursor or a large ligand, or was on Mo or a compound.", "In all 26 whole reactions that were checked against tabulated enthalpies (of metal halides, carbonyls and RuO₄), all four methods put the way from the gaseous precursor to the film too far uphill, by a mean 1.6 to 1.9 eV a molecule (47% to 57% of the mean size). Their spread doesn't show this error, and how it's shared among the steps is unknown.", "A random 75 early fragments were searched again, about three times as hard and from another seed. In rev-vdW-DF2 that found a state over 0.1 eV lower (3% of a mean formation energy) in 6 of them, by at most 0.8 eV. The larger ones among them had had about 50 to 65 starts on PET-MAD, where later ones have 112."], "first_starts_that_became_something_else_on_PET-MAD": {"Mo* + N(CH3)2*": 5}, "formation_energy_eV": {"reaction": "Mo(solid) + 2 CH4(g) + NH3(g) → Mo(N(CH3)2)* + 2.5 H2(g)", "rev-vdW-DF2": 0.92, "r²SCAN+rVV10": 1.04, "optB88-vdW": 0.83, "RPBE": 1.96, "range": "1.13 eV, 95% of their mean size (0.21 eV without RPBE)", "signs": "agree"}, "in_rev-vdW-DF2": {"bonded": "Mo to 6 Mo; N to 1 Mo", "bonds_to_the_slab_Å": {"Mo1–Mo(s)": [2.44, 2.57, 2.62, 2.92, 3.01, 3.08], "N6–Mo(s)": [2.18]}, "own_bonds_Å": {"Mo1–N6": 2.19, "C2–N6": 1.47, "N6–C7": 1.47}, "bader_charge_e": -0.31, "bader_charges_e": {"Mo1": 0.21, "C2": 0.31, "N6": -1.11, "C7": 0.29}, "work_function_eV": {"clean": 4.45, "with_it": 3.93}, "d_band_centre_of_the_bonded_atoms_when_clean_eV": -0.2, "largest_move_of_a_slab_atom_Å": 0.16, "wavenumbers_cm-1": "46 89 91 133 142 204 211 221 242 273 370 476 895 1006 1059 1102 1110 1186 1372 1394 1398 1427 1430 1441 2860 2862 2907 2917 2930 2957", "poses_and_their_eV_above_it_on_the_structures_mesh": [["Mo to 6 Mo; N to 1 Mo", 0.0], ["Mo to 6 Mo; N to 1 Mo", 0.04], ["Mo to 6 Mo; N to 1 Mo", 0.1]], "structure_Å": "Mo1 0.00 0.00 0.73; C2 -1.53 -1.47 3.07; H3 -2.40 -0.98 2.58; H4 -1.22 -0.84 3.93; H5 -1.87 -2.44 3.47; N6 -0.43 -1.64 2.12; C7 0.72 -2.26 2.81; H8 1.57 -2.35 2.12; H9 1.04 -1.64 3.67; H10 0.45 -3.26 3.19; Mo(s) 1.10 -1.65 -1.42; Mo(s) -0.93 0.25 -1.51; Mo(s) 0.03 2.66 -0.68; Mo(s) 2.01 0.77 -0.67; Mo(s) -0.85 -2.41 0.11; Mo(s) -2.95 -0.51 -0.02"}, "run_times": ["a search for a fragment's poses with the learned potential PET-MAD (76 atoms): 389 s on 16 vCPUs (Intel Xeon).", "relaxations with a learned potential, and not DFT (76 atoms): 30 s on one shared H100.", "rev-vdW-DF2 relaxation of a slab, 6 runs (66 to 76 atoms): 29 to 446 s each on 16 vCPUs (AMD EPYC, Intel Xeon).", "rev-vdW-DF2 single point on a slab, with a search for lower electronic states, 3 runs (66 to 76 atoms): 16 to 467 s each on 16 vCPUs (AMD EPYC, Intel Xeon).", "r²SCAN+rVV10 single point on a slab, with a search for lower electronic states, 2 runs (66 to 76 atoms): 117 to 666 s each on 16 vCPUs (AMD EPYC, Intel Xeon).", "optB88-vdW single point on a slab, with a search for lower electronic states, 2 runs (66 to 76 atoms): 36 to 62 s each on 16 vCPUs (AMD EPYC).", "RPBE single point on a slab, with a search for lower electronic states, 2 runs (66 to 76 atoms): 34 to 120 s each on 16 vCPUs (AMD EPYC, Intel Xeon).", "rev-vdW-DF2 force constants of an adsorbate by finite differences in the DFT code, 2 runs (76 atoms): 446 to 472 s each on 16 vCPUs (AMD EPYC)."]}